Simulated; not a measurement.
{"formula": "TaSe2", "space_group": "P6_3/mmc", "property": "phonon spectrum", "method": {"name": "harmonic phonons by finite displacements in r²SCAN+rVV10", "program": "Our DFT code for the forces and phonopy 4.13 for the interpolation, with our own scripts for the force constants and sums", "known_error": "In our tests of r²SCAN, 11 of 136 crystals with a measured structure had an imaginary mode, and in 7 crystals whose lowest mode was at 20i to 73i cm⁻¹, VASP's lay within 9 cm⁻¹ of it."}, "notes": ["The force constants are from frozen waves at 8 distinct wavevectors, on a superlattice that is at least 6 Å across.", "In its magnetic state the force constants repeat in a cell 2 times the primitive one, in which modes are counted.", "The electrons are smeared by 0.15 eV, which weakens any anomaly that comes from the Fermi surface.", "The modes are counted in a larger cell than the crystal's primitive one, and each wave holds several of the crystal's own. So Γ, the zone's boundary and a wave that doubles the cell are here the larger cell's, and no frequency counts as the crystal's value at one of those.", "The k-points can move a metal's low modes far: in our tests a denser mesh raised one by half in one metal, and made a large imaginary one real in another.", "The spectrum is that of this magnetic state, and weak moments that the real metal lacks could hide an instability.", "A negative frequency is an imaginary one.", "Wavevectors q are in the reciprocal axes of the conventional cell.", "The values leave out spin–orbit coupling.", "The remaining notes are on the crystal's structure and ground state.", "The magnetic orders were compared without spin–orbit coupling, which is strong on Ta, and can change which is lowest.", "r²SCAN+rVV10 can give a metal moments that are too large, or that the real one lacks, and can choose the wrong order."], "caution": "Some of these results are doubtful; see the notes after them.", "values": {"has_imaginary_modes": true, "most_imaginary_frequency_cm-1": -71, "most_imaginary_at": "q = (1/4, 0, 0), in the larger cell", "highest_frequency_cm-1": 273, "dispersion_in_the_larger_cell_cm-1": {"(ζ, 0, 0)": {"ζ = 0": [0, 0, 0, 16, 16, 16, 16, 22, 23, 27, 27, 39, 71, 71, 86, 88, 91, 92, 93, 93, 94, 94, 97, 97, 139, 140, 141, 141, 142, 142, 142, 142, 158, 158, 158, 158, 160, 160, 169, 170, 170, 171, 181, 181, 190, 190, 198, 198, 206, 206, 206, 206, 212, 212, 215, 215, 217, 217, 220, 221, 226, 228, 233, 233, 235, 237, 241, 241, 262, 265, 271, 273], "ζ = 1/4*": [32, 32, 54, 56, 56, 58, 61, 61, 67, 68, 76, 77, 82, 82, 83, 83, 85, 86, 88, 88, 89, 90, 102, 102, 150, 150, 155, 155, 159, 159, 170, 170, 172, 172, 176, 176, 176, 177, 178, 178, 182, 182, 185, 186, 189, 189, 195, 196, 199, 199, 199, 200, 201, 201, 204, 204, 214, 215, 216, 216, 223, 223, 224, 224, 237, 239, 240, 241, 241, 241, 246, 246], "ζ = 1/2": [78, 78, 82, 82, 86, 86, 88, 88, 90, 90, 91, 91, 93, 93, 94, 94, 94, 94, 95, 95, 95, 95, 96, 96, 162, 162, 163, 163, 169, 169, 170, 170, 170, 170, 171, 171, 183, 183, 189, 189, 189, 189, 190, 190, 199, 199, 199, 199, 205, 205, 206, 206, 206, 206, 207, 207, 217, 217, 217, 217, 220, 220, 221, 221, 233, 233, 234, 234, 241, 241, 242, 242]}, "(ζ, ζ, 0)": {"ζ = 0": [0, 0, 0, 16, 16, 16, 16, 22, 23, 27, 27, 39, 71, 71, 86, 88, 91, 92, 93, 93, 94, 94, 97, 97, 139, 140, 141, 141, 142, 142, 142, 142, 158, 158, 158, 158, 160, 160, 169, 170, 170, 171, 181, 181, 190, 190, 198, 198, 206, 206, 206, 206, 212, 212, 215, 215, 217, 217, 220, 221, 226, 228, 233, 233, 235, 237, 241, 241, 262, 265, 271, 273], "ζ = 1/8*": [-52, -52, -27, -26, 46, 46, 46, 48, 49, 49, 54, 54, 66, 66, 68, 69, 70, 71, 73, 74, 78, 78, 86, 86, 147, 147, 154, 155, 157, 157, 159, 159, 164, 164, 166, 166, 167, 167, 171, 171, 179, 179, 180, 180, 187, 188, 189, 189, 191, 192, 193, 193, 195, 195, 198, 198, 217, 218, 225, 226, 226, 227, 233, 235, 238, 239, 239, 240, 242, 245, 249, 251], "ζ = 1/3*": [-13, -12, 51, 51, 63, 63, 64, 64, 74, 75, 78, 78, 81, 81, 90, 90, 98, 98, 101, 101, 107, 107, 109, 109, 154, 154, 162, 162, 168, 168, 179, 180, 180, 180, 181, 183, 184, 184, 186, 186, 190, 190, 192, 194, 194, 196, 199, 199, 199, 199, 200, 200, 200, 200, 203, 203, 204, 204, 214, 214, 217, 217, 222, 222, 229, 232, 235, 237, 242, 242, 242, 243], "ζ = 1/2": [78, 78, 82, 82, 86, 86, 88, 88, 90, 90, 91, 91, 93, 93, 94, 94, 94, 94, 95, 95, 95, 95, 96, 96, 162, 162, 163, 163, 169, 169, 170, 170, 170, 170, 171, 171, 183, 183, 189, 189, 189, 189, 190, 190, 199, 199, 199, 199, 205, 205, 206, 206, 206, 206, 207, 207, 217, 217, 217, 217, 220, 220, 221, 221, 233, 233, 234, 234, 241, 241, 242, 242]}, "(0, 0, ζ)": {"ζ = 0": [0, 0, 0, 16, 16, 16, 16, 22, 23, 27, 27, 39, 71, 71, 86, 88, 91, 92, 93, 93, 94, 94, 97, 97, 139, 140, 141, 141, 142, 142, 142, 142, 158, 158, 158, 158, 160, 160, 169, 170, 170, 171, 181, 181, 190, 190, 198, 198, 206, 206, 206, 206, 212, 212, 215, 215, 217, 217, 220, 221, 226, 228, 233, 233, 235, 237, 241, 241, 262, 265, 271, 273], "ζ = 1/4*": [4, 4, 7, 12, 12, 19, 19, 21, 22, 22, 32, 38, 71, 71, 86, 87, 91, 92, 93, 94, 94, 94, 97, 97, 139, 139, 141, 141, 142, 142, 142, 142, 158, 158, 158, 158, 160, 160, 169, 170, 171, 171, 181, 181, 190, 190, 198, 198, 206, 206, 206, 206, 212, 212, 215, 215, 217, 217, 221, 221, 226, 227, 233, 233, 235, 236, 241, 241, 262, 265, 271, 273], "ζ = 1/2": [8, 8, 8, 8, 15, 15, 21, 21, 21, 21, 36, 36, 71, 71, 87, 87, 91, 91, 94, 94, 94, 94, 97, 97, 139, 139, 141, 141, 142, 142, 142, 142, 158, 158, 158, 158, 160, 160, 169, 169, 171, 171, 181, 181, 190, 190, 198, 198, 206, 206, 206, 206, 212, 212, 215, 215, 217, 217, 221, 221, 227, 227, 233, 233, 236, 236, 241, 241, 263, 263, 272, 272]}}, "density_of_states": {"bin_width_cm-1": 20, "percent_of_modes": [1, 3, 4, 9, 13, 2, 0, 6, 13, 17, 14, 10, 6, 1], "percent_imaginary": 1.3}, "mean_frequency_cm-1": null, "zero_point_energy_meV_per_atom": null, "vibrational_entropy_J_per_K_mol_atoms": null, "isochoric_heat_capacity_J_per_K_mol_atoms": null}, "structure": {"cell": {"a": 3.47, "c": 25.371}, "sites": [["Ta", "2a", 0, 0, 0], ["Ta", "2b", 0, 0, 0.25], ["Se", "4f", "1/3", "2/3", 0.0646], ["Se", "4f", "1/3", "2/3", 0.6848]], "relaxed_in": "r²SCAN+rVV10", "starting_structure": "a calculated one from the Materials Project"}, "ground_state": {"method": "r²SCAN+rVV10", "program": "our DFT code", "energy_above_hull_meV_per_atom": 9, "magnetic_order": "antiferromagnetic"}, "notes_on_the_results": {"notes": ["The imaginary modes weren't calculated again with more k-points, although too few can make one where the bands are steep.", "There are imaginary modes at 4 of the 8 wavevectors that were calculated. The lowest calculated mode is 71i cm⁻¹ at q = (1/4, 0, 0). It has 86% of its kinetic energy on Ta and 14% on Se, and moves the atoms mostly perpendicular to c. Ta moves furthest. So in r²SCAN the crystal would distort at 0 K, but that functional can invent such a mode in a magnetic metal. In our test it gave a stable ferromagnet (hcp Co) a mode of about 250i cm⁻¹ in two codes, where PBEsol has a real one at 266 cm⁻¹.", "At Γ the optical modes are at 16, 16 (×2), 16, 22, 23, 27, 27, 39, 71, 71, 86, 87, 91, 92, 93 (×2), 94, 94, 97, 97, 139, 140, 141 (×2), 142, 142, 142, 142, 158, 158 (×2), 158, 160, 160, 169, 170, 170, 171, 181, 181, 190, 190, 198, 199, 206, 206, 206, 206, 212, 212, 215, 215, 217, 217, 220, 221, 226, 228, 233, 233, 235, 237, 241 (×2), 262, 265, 271 and 273 cm⁻¹.", "On the zone's boundary, where a wave doubles the cell, the lowest mode at each point is 71i cm⁻¹ at q = (1/4, 0, 0), 71i cm⁻¹ at q = (1/4, 0, 1/2), 23i cm⁻¹ at q = (1/4, 1/4, 0), 23i cm⁻¹ at q = (1/4, 1/4, 1/2), 8 cm⁻¹ at q = (0, 0, 1/2), 78 cm⁻¹ at q = (1/2, 0, 0) and 78 cm⁻¹ at q = (1/2, 0, 1/2).", "The sums over the modes don't count as values, since they need every mode to be real. With every imaginary mode, which is 1.3% of all, taken as a real one of the same size, the sums over the zone give a mean frequency of 155 cm⁻¹, a zero-point energy of 28.9 meV per atom, and at 298 K an entropy of 36.1 and a heat capacity of 23.6 J/(K·mol of atoms). The lowest gap in the spectrum runs from 116 to 138 cm⁻¹.", "The forces are those of its calculated antiferromagnetic order at 0 K.", "The dispersion's lines are in the reciprocal axes of the conventional cell, and run from Γ up to the wave that doubles the cell in which modes are counted, so each point also has the modes that are folded onto it. A point with * is interpolated, which is least sure for the lowest branches, and can make a real mode imaginary. On a superlattice under 10 Å across, a low mode with * can be off by half or more, as one was in our test of HfVGe. The moments make some equivalent directions unlike. Each line is only one of those, and its indices don't say which.", "The remaining notes are on the crystal's structure and ground state.", "The crystal lies 9 meV per atom above another structure of this formula, a measured one (COD 2310532) in space group P6_3/mmc too but with its atoms arranged differently."]}, "run_times": {"this_property": ["Our DFT code, r²SCAN+rVV10 single point, 37 runs (48 atoms, 64 k-points, spin-polarised): 2.4 to 8.8 min each on 16 vCPUs (AMD EPYC), summing to 3.2 h.", "Our DFT code, r²SCAN+rVV10 single point, 62 runs (96 atoms, 32 k-points, spin-polarised): 3.9 to 12 min each on 32 vCPUs (AMD EPYC), summing to 7.4 h.", "phonopy, phonon spectrum and thermal properties from given force constants (24 atoms): 2 s on 4 vCPUs (AMD EPYC).", "phonopy, phonon density of states from given force constants (24 atoms): 2 s on 4 vCPUs (AMD EPYC).", "phonopy, phonon dispersion from given force constants (24 atoms): 2 s on 4 vCPUs (AMD EPYC).", "Together these used 289 vCPU-hours."]}}